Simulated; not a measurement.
{"reaction": "[LaPh3]2 → 2 LaPh3", "what": "Splitting the dimer of triphenyllanthanum, in the gas", "ligands": {"Ph": "phenyl"}, "about": "Each species is calculated as one uncharged molecule in vacuum, in its lowest form found, whatever its form in a real solid, liquid or vapour. Molecules are chosen to fill series, and some have never been made.", "series": ["Splitting the dimer of MPh3, in the gas", "Splitting the dimer of LaZ3, in the gas"], "method": {"program": "The DFT code, in Gaussian basis sets, with all electrons and scalar relativity (X2C).", "structures": "Shapes, conformers and spins were searched with the learned potential OrbMol-v2. The lowest few of each spin were then relaxed in PBE0-D3(BJ), which also gave the harmonic vibrations. That used x2c-TZVPPall on C and H, and the energies' basis on other atoms.", "energies": "Single points on those structures, each with a search for lower electronic states, in x2c-TZVPPall (quadruple zeta from K on) with added diffuse functions, and with no counterpoise correction. Open shells are unrestricted, and so is a singlet where that lowers it. Each species has the spin that is lowest in ωB97M-V, which is the main method. ωB97M(2) is a double hybrid.", "thermal_terms": "An ideal gas at 1 bar, of rigid rotors with PBE0-D3(BJ)'s unscaled harmonic vibrations. The entropy of modes under about 100 cm⁻¹ is damped by Grimme's formula. Only one conformer counts, so entropies and free energies of floppy molecules are rough. All the methods share these terms, and the spin–orbit shift.", "charges_and_bond_orders": "Intrinsic charges and spin populations come from the DFT code's own form of intrinsic atomic orbitals, and bond orders are Wiberg–Mayer indices in similar orbitals.", "spin_orbit_coupling": "Its shift is that of self-consistent two-component PBE0, in a triple-zeta basis with spin–orbit core potentials on heavy atoms. A light degenerate radical has its first-order lowering instead, and a free F, Cl or Br atom has its hydride's shift plus that lowering (an atom's from the DFT code's built-in PBE atom)."}, "check_against_measurements": "This reaction counts as unchecked, as the check had too few cases like it. On 20 measured enthalpies of splitting dimers (halides of Li, Na, K, Al, Ga, In, Sn and Fe, and Al2Me6), ωB97M-V is off by a mean of 5 kJ/mol (3.1%), and passes the marks that were set beforehand.", "check_of_the_search": "Of 139 random reactions that were searched again, with 2.5 times the effort and other random starts, 0 of 263 species and 2 of 32 saddles came out over 4 kJ/mol lower. The largest fall in a barrier was 41 kJ/mol (13%). The reaction enthalpies moved by a mean of 0.1 kJ/mol (0.04%). That leaves out 1 whose repeat hadn't ended.", "products_less_reactants": {"enthalpy_at_298_K_kJ_per_mol": {"ωB97M-V": 287.5, "PBE0-D3(BJ)": 253.5, "r²SCAN-D4": 246.4, "ωB97M(2)": 298.0}, "agreement": "The 4 values agree on its sign. They span 52 kJ/mol, or 18% of ωB97M-V's.", "its_parts_kJ_per_mol": {"ωB97M-V electronic energy": 297.7, "spin–orbit shift": -0.2, "PBE0-D3(BJ) zero-point energy": -9.5, "heating to 298 K": -0.4}, "PBE0-D3(BJ)_entropy_at_298_K_J_per_mol_K": 253, "ωB97M-V_Gibbs_energy_at_1_bar_kJ_per_mol": {"298 K": 212, "500 K": 159, "700 K": 107}, "D3(BJ)_dispersion's_part_of_PBE0's_value_kJ_per_mol": 60.9}, "ceilings_on_the_rate": {"method": "A rough ceiling, as no path was searched: the equilibrium constant, times the rate at which the two products would rejoin if every collision of hard spheres 5 Å across did so, and at most kT/h. A barrier to rejoining, a change of spin or the need to line up makes the real rate lower, perhaps by powers of ten. It's the forward rate alone, in the high-pressure limit, so a small molecule at a reactor's pressure can be far slower, and a surface far faster. The rates aren't checked against measurements, and an error of 10 kJ/mol changes one 8-fold at 300 °C. The methods share their entropies, whose error can be tenfold too, and isn't in the spread.", "200 °C": {"log10_of_the_rate_per_s": {"ωB97M-V": -9.2, "PBE0-D3(BJ)": -5.4, "r²SCAN-D4": -4.7, "ωB97M(2)": -10.4}, "spread_across_methods_in_powers_of_ten": 5.7, "in_ωB97M-V": {"set_by": "the products' parting", "ΔH_kJ_per_mol": 285, "log10_of_the_prefactor_of_exp(−ΔH/RT)_per_s": 22.3}}, "300 °C": {"log10_of_the_rate_per_s": {"ωB97M-V": -3.7, "PBE0-D3(BJ)": -0.6, "r²SCAN-D4": 0.1, "ωB97M(2)": -4.6}, "spread_across_methods_in_powers_of_ten": 4.7, "in_ωB97M-V": {"set_by": "the products' parting", "ΔH_kJ_per_mol": 284, "log10_of_the_prefactor_of_exp(−ΔH/RT)_per_s": 22.2}}, "400 °C": {"log10_of_the_rate_per_s": {"ωB97M-V": 0.2, "PBE0-D3(BJ)": 2.9, "r²SCAN-D4": 3.4, "ωB97M(2)": -0.6}, "spread_across_methods_in_powers_of_ten": 4.0, "in_ωB97M-V": {"set_by": "the products' parting", "ΔH_kJ_per_mol": 282, "log10_of_the_prefactor_of_exp(−ΔH/RT)_per_s": 22.1}}}, "species": [{"species": "[LaPh3]2", "name": "triphenyllanthanum dimer", "formula": "C36H30La2", "spin": "singlet", "starts_relaxed": {"by the learned potential": 92, "by DFT, until clearly higher": 4}, "in_PBE0-D3(BJ)": {"bonds_to_the_centre": [{"ligand": "Ph", "count": 3, "distances_Å": {"La–C": 2.458}, "bond_order": 0.77, "relaxed_force_constant_N_per_m": 132, "ligand's_intrinsic_charge_e": -0.37}, {"ligand": "Ph", "count": 1, "binds": "bridging", "distances_Å": {"La–C": [2.631, 2.956]}, "sum_of_those_bonds'_orders": 0.72, "ligand's_intrinsic_charge_e": -0.27}, {"ligand": "Ph", "count": 1, "binds": "bridging", "distances_Å": {"La–C": [2.632, 2.92]}, "sum_of_those_bonds'_orders": 0.72, "ligand's_intrinsic_charge_e": -0.26}, {"ligand": "Ph", "count": 1, "distances_Å": {"La–C": 2.471}, "bond_order": 0.78, "relaxed_force_constant_N_per_m": 122, "ligand's_intrinsic_charge_e": -0.38}], "angles_degrees": {"C–La–C": [75, 102, 108, 114, 121, 127]}, "distance_between_the_centres_Å": 4.368, "bond_order_between_the_centres": 0.0, "centre's_charge_e": {"intrinsic": 0.99, "Bader": 1.92}, "dipole_moment_D": 1.52, "highest_filled_level_eV": -6.11, "orbital_gap_eV": 4.3, "zero_point_energy_kJ_per_mol": 1410.0, "entropy_at_298_K_J_per_mol_K": 945, "strongest_harmonic_infrared_bands_[cm⁻¹,km/mol]": [[232, 117], [720, 185], [756, 116], [3184, 100], [3204, 138]], "atoms_Å": "La 0.000 0.000 0.000; C 3.176 -0.053 -1.944; C 4.447 0.502 -1.957; C 4.875 1.302 -0.902; C 4.026 1.540 0.166; C 2.757 0.970 0.151; C 2.286 0.165 -0.886; H 2.875 -0.667 -2.789; H 5.113 0.318 -2.793; H 5.867 1.738 -0.916; H 4.348 2.160 0.995; H 2.120 1.198 1.023; C -2.146 2.749 0.870; C -2.643 4.052 0.871; C -1.784 5.116 0.603; C -0.433 4.863 0.378; C 0.035 3.548 0.382; C -0.797 2.433 0.607; H -2.855 1.946 1.062; H -3.695 4.242 1.047; H -2.168 6.128 0.564; H 0.245 5.681 0.165; H 1.087 3.397 0.157; C -0.727 -0.795 2.705; C -1.035 -1.163 4.012; C -1.230 -2.503 4.298; C -1.112 -3.449 3.284; C -0.800 -3.056 1.992; C -0.598 -1.712 1.662; H -0.597 0.287 2.525; H -1.123 -0.416 4.794; H -1.472 -2.814 5.307; H -1.264 -4.499 3.513; H -0.712 -3.823 1.226; La -1.758 3.469 -1.989; C -3.598 5.080 -3.540; C -4.476 5.820 -4.329; C -5.797 5.929 -3.931; C -6.220 5.306 -2.760; C -5.324 4.575 -1.995; C -3.981 4.438 -2.362; H -2.553 5.041 -3.894; H -4.134 6.304 -5.237; H -6.500 6.499 -4.528; H -7.256 5.393 -2.452; H -5.690 4.100 -1.087; C -0.559 0.146 -2.903; C -0.389 -1.232 -2.760; C -1.280 -1.965 -1.979; C -2.360 -1.317 -1.385; C -2.507 0.061 -1.546; C -1.605 0.858 -2.283; H 0.181 0.682 -3.490; H 0.451 -1.729 -3.230; H -1.134 -3.027 -1.831; H -3.058 -1.880 -0.777; H -3.350 0.532 -1.044; C 1.152 3.574 -2.875; C 2.456 3.688 -3.345; C 2.832 4.853 -3.995; C 1.906 5.878 -4.163; C 0.612 5.739 -3.682; C 0.193 4.579 -3.020; H 0.906 2.641 -2.352; H 3.167 2.883 -3.192; H 3.843 4.968 -4.366; H 2.202 6.789 -4.672; H -0.083 6.562 -3.828"}}, {"species": "LaPh3", "name": "triphenyllanthanum", "formula": "C18H15La", "spin": "singlet", "starts_relaxed": {"by the learned potential": 40, "by DFT, until clearly higher": 2}, "in_PBE0-D3(BJ)": {"bonds_to_the_centre": [{"ligand": "Ph", "count": 3, "distances_Å": {"La–C": 2.44}, "bond_order": 0.78, "relaxed_force_constant_N_per_m": 140, "ligand's_intrinsic_charge_e": -0.36}], "angles_degrees": {"C–La–C": [113, 115]}, "centre's_charge_e": {"intrinsic": 1.08, "Bader": 1.92}, "dipole_moment_D": 2.36, "highest_filled_level_eV": -6.29, "orbital_gap_eV": 4.77, "zero_point_energy_kJ_per_mol": 700.2, "entropy_at_298_K_J_per_mol_K": 599, "strongest_harmonic_infrared_bands_[cm⁻¹,km/mol]": [[229, 180], [711, 116], [2921, 169], [3186, 90], [3206, 89]], "atoms_Å": "La 0.000 0.000 0.000; C -1.118 -3.330 -1.192; C -1.043 -4.676 -0.870; C -0.294 -5.097 0.225; C 0.381 -4.166 0.995; C 0.287 -2.823 0.645; C -0.451 -2.357 -0.440; H -1.714 -3.035 -2.051; H -1.570 -5.409 -1.470; H -0.237 -6.151 0.472; H 0.971 -4.482 1.848; H 0.858 -2.123 1.286; C -1.731 1.891 -1.230; C -2.596 2.739 -1.917; C -3.756 3.153 -1.288; C -4.032 2.722 0.007; C -3.153 1.879 0.668; C -1.970 1.433 0.065; H -0.806 1.614 -1.771; H -2.367 3.071 -2.924; H -4.448 3.810 -1.801; H -4.944 3.049 0.496; H -3.402 1.561 1.676; C 2.820 0.715 -0.299; C 4.142 1.136 -0.406; C 4.545 1.759 -1.574; C 3.630 1.952 -2.603; C 2.317 1.527 -2.464; C 1.869 0.892 -1.301; H 2.557 0.205 0.647; H 4.847 0.974 0.402; H 5.569 2.094 -1.686; H 3.949 2.442 -3.517; H 1.629 1.699 -3.288"}}], "notes_on_the_results": {"remarks": ["The dimer is bridged by 2 Ph."]}, "run_times": ["search over shapes, conformers and spins, with the learned potential OrbMol-v2, 2 runs (34 to 68 atoms): 245 to 2,409 s each on 4 vCPUs (AMD EPYC).", "PBE0-D3(BJ) relaxations and vibrations, in the DFT code (68 atoms): 345 s on one H200.", "single points in four functionals, with PBE0's charges and bond orders, in the DFT code (68 atoms): 78 s on one H200.", "PBE0-D3(BJ) relaxations and vibrations, in the DFT code (34 atoms): 1,301 s on 16 vCPUs (Intel Xeon).", "single points in four functionals, with PBE0's charges and bond orders, in the DFT code (34 atoms): 402 s on 16 vCPUs (AMD EPYC).", "PBE0 single points without and with spin–orbit coupling, in the DFT code (68 atoms): 100 s on 32 vCPUs (AMD EPYC).", "PBE0 single points without and with spin–orbit coupling, in the DFT code (34 atoms): 42 s on 16 vCPUs (AMD EPYC)."]}